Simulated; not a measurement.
{"formula": "Au3InSn2", "space_group": "I4/mmm", "property": "Mössbauer parameters", "of": {"nucleus": "197Au"}, "method": {"name": "r²SCAN", "program": "dft", "known_error": "Those of linear gold(I) were 11 to 38% too small, and those of square-planar gold(III) up to 1.9 mm/s off, most of all where the measured one is near zero."}, "notes": ["Spin–orbit coupling is left out, which can move the gradients at and beside Au, In and Sn. In our tests it moved some heavy elements' by next to nothing, and Bi's in Bi₂Se₃ by over half.", "The line was fitted to shifts from −1.47 to +2.45 mm/s, so one outside that range may be further off."], "caution": "Some of these results are doubtful; see the notes after them.", "structure": {"cell": {"a": 4.034, "c": 16.976}, "sites": [["Au", "2a", 0, 0, 0], ["Au", "4e", 0, 0, 0.3325], ["In", "2b", 0, 0, 0.5], ["Sn", "4e", 0, 0, 0.165]], "relaxed_in": "r²SCAN", "starting_structure": "a calculated one from the Alexandria database"}, "values": {"sites": {"Au1": {"isomer_shift_mm_per_s": null, "quadrupole_splitting_mm_per_s": -0.68, "Vzz_1e21_V_per_m2": -6.38, "asymmetry": 0, "Vzz_axis": "along c (towards a neighbouring Sn)"}, "Au2": {"isomer_shift_mm_per_s": null, "quadrupole_splitting_mm_per_s": 0.17, "Vzz_1e21_V_per_m2": 1.63, "asymmetry": 0, "Vzz_axis": "along c (along its bonds to In and Sn)"}}}, "ground_state": {"method": "r²SCAN", "program": "dft", "energy_above_hull_meV_per_atom": 57, "magnetic_order": "none"}, "notes_on_the_results": {"notes": ["The parameters are for atoms at rest. Velocities are for the γ ray of 77.3 keV. The splitting has the sign of eQVzz, for the ground level's tabulated quadrupole moment Q of +547 mb (Stone, IAEA, INDC(NDS)-0833, 2021). A site's number counts its element's sites in the structure's order.", "At Au1 the isomer shift comes out as +5.65 mm/s.", "At Au1, a coarser mesh of k-points changes the quadrupole splitting by 0.05 mm/s.", "At Au2 the isomer shift comes out as +5.30 mm/s.", "By Löwdin's projections in the DFT code, Au1's d orbitals hold 9.64 electrons, and dxy + dx²−y² − (dxz + dyz)/2 − dz² is +0.03, with z along the axis of Vzz; Au2's d orbitals hold 9.63 electrons, and dxy + dx²−y² − (dxz + dyz)/2 − dz² is −0.01, with z along the axis of Vzz. These counts move charge from anions to cations, so they compare only between sites with like neighbours, and to about 0.03 electron. A positive imbalance makes Vzz more positive, but uneven p orbitals, which aren't counted, often outweigh it.", "The isomer shift is against a source in Pt, from the density at the nucleus by a straight line that is fitted to the measured shifts of 12 sites. It misses those by nearly a fifth of their range, so the shift isn't given as a value."]}, "run_times": {"this_property": ["r²SCAN single point with electric field gradients (6 atoms, 3,087 k-points): 82 s on 4 vCPUs (Intel Xeon).", "r²SCAN single point with electric field gradients on a coarser k-mesh as a check (6 atoms, 1,600 k-points): 42 s on 4 vCPUs (Intel Xeon).", "r²SCAN single point (6 atoms, 576 k-points): 14 s on 4 vCPUs (AMD EPYC).", "Together these used 9.2 vCPU-minutes."]}}